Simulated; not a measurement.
{"formula": "Fe2Pd6Ag", "space_group": "C2/m", "property": "relaxed structure and formation energy", "method": {"name": "r²SCAN", "program": "dft", "known_error": "On magnetic metals in our tests, it missed measured formation enthalpies by 0.08 eV per atom and volumes by 2% on average. Its competing phases and elements may have used any of our builds. Put on one zero, their energies agreed within 0.13 meV per atom in nine of ten, but about one magnetic run in fifty ended in another state."}, "notes": ["A learned potential took the relaxation's first steps, and DFT finished it. No distortion of lower symmetry was looked for, except any that an order of spins or orbitals brings, so the crystal may be unstable against one.", "The hull is built from a list of measured and predicted phases of these elements, in the same method. Most of those were relaxed by a learned potential and then loosely by DFT, which in a few left the potential's cell as it was.", "In our tests the cohesive energies of 22 transition metals missed by 0.4 eV per atom on average, and a compound carries its elements' errors in proportion.", "The states at the Fermi level are averaged over about 0.1 eV.", "A label such as Pd1 counts that element's sites, in the structure's order.", "The formation energy is relative to ferromagnetic bcc Fe, fcc Pd (ferromagnetic in r²SCAN, unlike the real metal; the moments lower that metal by about 10 meV per Pd atom) and fcc Ag.", "Our list of phases has no other structure of this formula, so none was compared.", "r²SCAN puts the magnetic metals Cr, Fe and Co too low in energy beside many of their compounds, so one that has been made can seem unstable, most of all where that element is among its competing phases. In our tests, the formation energies of CoSb, Co₂P, Zr₂Co, HfCo₂, FeGe, FeSi and Cr₃Si lay about 0.1 to 0.2 eV per atom above measured ones, but those of Pt's alloys with Cr or Fe (CrPt₃, FePt, FePt₃ and Fe₃Pt) lay about as far below.", "r²SCAN can give a metal moments that are too large, or that the real one lacks, and can choose the wrong order."], "structure": {"cell": {"a": 8.771, "b": 3.974, "c": 8.167, "beta": 111.55}, "sites": [["Fe", "4i", 0.3447, 0, 0.4388], ["Pd", "4i", 0.0251, 0, 0.3499], ["Pd", "4i", 0.3127, 0, 0.7558], ["Pd", "4i", 0.3411, 0, 0.119], ["Ag", "2a", 0, 0, 0]], "relaxed_in": "r²SCAN", "before_relaxation": {"source": "a calculated one from the Alexandria database", "space_group": "C2/m", "cell": {"a": 8.791, "b": 3.973, "c": 8.271, "beta": 110.31}, "sites": [["Fe", "4i", 0.3436, 0, 0.4387], ["Pd", "4i", 0.0207, 0, 0.3492], ["Pd", "4i", 0.3156, 0, 0.7563], ["Pd", "4i", 0.3397, 0, 0.1188], ["Ag", "2a", 0, 0, 0]]}}, "values": {"formation_energy_eV_per_atom": -0.122, "energy_above_hull_meV_per_atom": 24, "cohesive_energy_eV_per_atom": 4.21, "band_gap_eV": 0.0, "states_at_fermi_level_per_eV_per_atom": 0.55, "unenhanced_sommerfeld_coefficient_mJ_per_K2_per_mol_of_atoms": 1.31, "density_g_per_cm3": 10.76, "volume_Å3_per_atom": 14.71, "magnetic_order": "ferromagnetic", "kind_of_order_is_decided_in_this_method": true, "net_moment_μB_per_formula_unit": 8.21, "dimensions_of_bonding": 3, "is_polar": false, "nearest_neighbours_Å": {"Fe–Fe": 2.53, "Fe–Pd": 2.6, "Pd–Ag": 2.78}, "neighbours": {"Fe": "3 Fe (1 at 2.53 and 2 at 2.99 Å) and 9 Pd at 2.60 to 2.80 Å [cuboctahedron]", "Pd1": "5 Fe (2 at 2.60, 1 at 2.62 and 2 at 2.80 Å), 6 Pd (1 at 2.64, 3 at 2.76 and 2 at 2.81 Å) and 1 Ag at 2.78 Å [cuboctahedron]", "Pd2": "3 Fe (2 at 2.60 and 1 at 2.71 Å), 7 Pd at 2.76 to 2.88 Å and 2 Ag at 2.87 Å [cuboctahedron]", "Pd3": "1 Fe at 2.60 Å, 3 Ag (1 at 2.79 and 2 at 2.80 Å) and 8 Pd at 2.80 to 2.88 Å [cuboctahedron]", "Ag": "12 Pd at 2.78 to 2.87 Å [cuboctahedron]"}, "shortest_distances_of_other_pairs_Å": {"Fe–Ag": 3.74, "Ag–Ag": 3.97}, "lowest_mixture_of_other_formulas": [{"formula": "Fe2Pd7", "space_group": "Fmmm", "share_of_atoms": 0.556, "formation_energy_eV_per_atom": -0.157, "structure_is_by_analogy": true}, {"formula": "FePd2", "space_group": "I4/mmm", "share_of_atoms": 0.296, "formation_energy_eV_per_atom": -0.161, "structure_is_from": "Alexandria"}, {"formula": "PdAg3", "space_group": "P4/mmm", "share_of_atoms": 0.148, "formation_energy_eV_per_atom": -0.075, "structure_is_by_analogy": true}], "energy_above_that_mixture_meV_per_atom": 24}, "run_times": {"relaxation_and_ground_state": ["The learned potential PET-OMat, first guess at the structure, which DFT may not use (9 atoms): 8 s on 4 vCPUs (AMD EPYC).", "r²SCAN single point, 5 runs (9 atoms): from 14 s (72 k-points, spin-polarised) to 37 s (240 k-points, spin-polarised, light settings) on 4 vCPUs (AMD EPYC), summing to 1.9 min.", "r²SCAN single point, 17 runs (spin-polarised): from 10 s (9 atoms, 288 k-points, light settings) to 54 s (18 atoms, 400 k-points) on 16 vCPUs, summing to 7.3 min.", "r²SCAN relaxation, 6 runs (spin-polarised): from 17 s (9 atoms, 288 k-points, 5 steps) to 1.7 min (18 atoms, 400 k-points, 5 steps) on 16 vCPUs, summing to 4.9 min.", "r²SCAN single point with band energies (9 atoms, 800 k-points, bands at 482 k-points, spin-polarised): 46 s on 16 vCPUs (AMD EPYC).", "Together these used 3.6 vCPU-hours."]}}